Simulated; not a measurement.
{"formula": "Y3RuPt2InSn2", "space_group": "Amm2", "property": "Bader charges", "method": {"name": "r²SCAN, with Bader's analysis of the density", "program": "our DFT code", "known_error": "In our tests on over 100 crystals, our DFT code's and VASP's mean charges of an element differed by 0.01 e in the median, and by about 0.3 e at most, in perchlorates, where our DFT code's match a calculation with all the electrons."}, "notes": ["A Bader charge is not an oxidation state: in a salt it's usually smaller, and in an alloy it also counts how the atoms share the space.", "Our own script averages the atoms' charges, and gives any maximum of the density on a bond between two like atoms of a non-metal or metalloid to those atoms.", "Electrons between the atoms, as in an electride, count as an atom's unless the density has a maximum there.", "The values leave out spin–orbit coupling."], "values": {"mean_charges_e": {"Y": 1.73, "Ru": -1.17, "Pt": -1.85, "In": -0.06, "Sn": -0.13}, "mean_basin_volumes_Å3": {"Y": 15.1, "Ru": 22.1, "Pt": 28.5, "In": 22.1, "Sn": 23.2}}, "structure": {"cell": {"a": 3.802, "b": 13.245, "c": 7.655}, "sites": [["Y", "2a", 0, 0, 0], ["Y", "4d", 0, 0.2013, 0.3926], ["Ru", "2a", 0, 0, 0.6045], ["Pt", "4e", 0.5, 0.1672, 0.0942], ["In", "2b", 0.5, 0, 0.3352], ["Sn", "4e", 0.5, 0.1293, 0.7241]], "relaxed_in": "r²SCAN", "starting_structure": "a calculated one from the Open Quantum Materials Database"}, "ground_state": {"method": "r²SCAN", "program": "our DFT code", "energy_above_hull_meV_per_atom": 0, "magnetic_order": "none"}, "run_times": {"this_property": ["Our DFT code, r²SCAN single point with Bader charges (9 atoms, 480 k-points): 59 s on 4 vCPUs (AMD EPYC)."]}}